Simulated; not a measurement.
{"material": "amorphous Si₇₄B₁₆Mg₁₀ oxynitride with 56% N", "family": "silicate glasses and oxynitrides", "design": {"base": "Si", "second": "Mg", "second_percent": 10, "third": "B", "third_percent": 16, "fourth": null, "fourth_percent": 0, "nitrogen": 56}, "nominal_atomic_percent": {"B": 6.61, "Mg": 4.13, "N": 32.88, "O": 25.83, "Si": 30.55}, "method": "One cell of this glass, which learned potentials quenched from the melt and DFT then relaxed. One cell's values scatter about the glass's. Springs kept the hot anions from pairing. So fast a quench leaves more disorder than a real glass has, and the composition may really crystallise or unmix. VASP then calculated the cells in r²SCAN+rVV10 at one k-point, without spin. A cell counts as relaxed if no force is over 0.15 eV/Å. A learned potential proposes how the ions follow a strain or a field, and directions in which it slides are pinned. That can leave one cell's modulus a fifth too high. The moduli are Voigt's averages, an upper bound. Neighbours are counted within 1.32 times the cation's usual distance to its three nearest anions, and their means are over the cations. The mean bond length averages each kind of bond's median. The formation energy is from the elements' crystals and molecules, whose runs had their own cutoff and k-meshes, with no correction. The electrons' responses are plain r²SCAN's. The spectrum is of independent electrons on a finer mesh, with the empty bands raised by HSE06's shift. Tauc's line is fitted where α is 30,000 to 200,000 per cm, and no gap is given where it ends well below the cells' lowest transitions. The index is at 633 nm, from ε∞ in a finite field, with that spectrum's dispersion.", "check_against_measurements": {"summary": "Against measurements on dense films and bulk glasses of oxides and oxynitrides, this method's mean error, and its root-mean-square error in a change, were: density 1% low and 5% (45 cases); Young's modulus 18% low and 21% (29 cases); index 1% high and 3% (34 cases); dielectric constant κ 3% low and 37% (76 cases); Tauc gap 13% low and 23% (31 cases, and 1 with no value). Over amorphous materials of all sorts, they were 1% high and 2% for 50 bond lengths, and 1% high and 13% for 53 coordination numbers. No formation energy or thermal conductivity was compared.", "properties": {"density": {"bar": "met", "least_change_taken_as_resolved": "12%"}, "Young's modulus": {"bar": "missed, with an error in a change of 21% (23% among films), against a bar of 11% and 64% for predicting no change", "least_change_taken_as_resolved": "26%"}, "refractive index": {"bar": "missed, with an error in a change of 4.1% among films, against a bar of 3.5% and 19% for predicting no change", "least_change_taken_as_resolved": "7%"}, "dielectric constant κ": {"bar": "missed, with an error in a change of 37% (45% among films), against a bar of 15% and 90% for predicting no change", "least_change_taken_as_resolved": "57%"}, "Tauc gap": {"bar": "missed, with an error in a change of 23%, against a bar of 9% and 39% for predicting no change", "least_change_taken_as_resolved": "26%"}, "mean bond length": {"bar": "missed, with an error in a change of 2.7% among films, against a bar of 2% and 22% for predicting no change", "least_change_taken_as_resolved": "4%"}, "mean coordination number": {"bar": "missed, with an error in a change of 13% (15% among films), against a bar of 10% and 69% for predicting no change", "least_change_taken_as_resolved": "17%"}}}, "caution": "Some of these results are doubtful; see the notes after them.", "atoms_in_the_cell": {"B": 6, "Mg": 4, "N": 32, "O": 25, "Si": 30}, "density_g_per_cm3": 2.582, "youngs_modulus_gpa": 140.147, "mean_coordination": 3.875, "mean_bond_length_angstrom": 1.707, "formation_energy_ev_per_atom": -1.777, "static_dielectric_constant": 6.412, "refractive_index": 1.763, "tauc_gap_ev": 5.075, "bulk_modulus_gpa": 91.314, "shear_modulus_gpa": 56.32, "electronic_dielectric_constant": 3.04, "hse06_gap_between_levels_at_gamma_ev": 3.893, "failures": [], "structure_from_the_learned_potential": {"cubic_cell_side_angstrom": 10.585, "positions_angstrom": {"B": [[6.404, 7.018, 0.595], [5.426, 1.976, 5.694], [3.477, 1.148, 3.837], [4.089, 0.063, 5.362], [1.88, 9.667, 4.359], [1.824, 2.62, 9.554]], "Mg": [[8.676, 8.472, 1.716], [0.318, 4.93, 1.444], [3.071, 10.537, 9.408], [5.205, 8.063, 5.712]], "N": [[6.149, 9.971, 8.685], [4.679, 9.947, 6.387], [5.792, 3.495, 9.009], [6.011, 8.178, 10.39], [7.323, 4.919, 7.051], [7.326, 3.002, 0.611], [1.581, 8.335, 3.802], [9.604, 7.643, 10.554], [0.568, 5.729, 3.842], [1.953, 1.437, 10.503], [8.695, 3.074, 8.027], [9.847, 5.859, 8.21], [0.382, 7.277, 6.124], [1.93, 3.9, 1.316], [0.376, 1.504, 1.855], [3.226, 1.925, 2.685], [4.09, 1.303, 8.318], [9.852, 4.619, 5.705], [0.723, 9.999, 5.188], [8.278, 7.57, 6.604], [9.396, 3.688, 2.789], [9.907, 0.677, 9.576], [3.091, 10.419, 4.302], [2.924, 3.531, 9.415], [4.459, 1.47, 4.919], [6.274, 2.01, 6.738], [3.64, 8.607, 9.054], [4.61, 3.71, 0.972], [9.189, 5.043, 0.421], [3.417, 6.082, 0.036], [7.105, 7.328, 1.808], [0.459, 9.555, 0.419]], "O": [[4.051, 6.092, 5.6], [1.389, 7.423, 9.544], [6.211, 5.687, 0.141], [3.204, 6.269, 3.12], [4.488, 4.059, 3.775], [1.894, 4.809, 6.121], [9.861, 1.577, 4.422], [8.406, 6.042, 3.917], [5.907, 2.083, 2.714], [5.747, 6.393, 3.953], [6.205, 0.399, 0.746], [9.315, 8.449, 4.118], [8.718, 10.199, 5.857], [1.075, 6.908, 1.569], [6.694, 8.75, 4.716], [3.058, 6.259, 7.94], [0.662, 2.842, 8.864], [7.685, 6.687, 9.072], [4.098, 3.848, 7.034], [9.941, 8.838, 8.258], [5.734, 7.356, 7.584], [7.009, 4.704, 2.404], [8.247, 9.701, 0.079], [10.409, 1.285, 6.973], [8.336, 1.154, 2.275]], "Si": [[4.205, 2.974, 8.465], [9.074, 6.195, 9.798], [8.254, 4.152, 1.469], [5.307, 0.413, 7.593], [3.295, 5.22, 6.799], [0.436, 0.669, 0.317], [9.825, 7.428, 7.405], [1.699, 6.819, 3.081], [9.657, 9.445, 9.773], [9.958, 1.923, 8.399], [6.934, 1.624, 1.545], [7.2, 6.573, 7.533], [1.937, 2.257, 1.569], [9.556, 4.914, 4.033], [9.062, 4.599, 7.233], [5.279, 8.423, 8.857], [7.058, 6.207, 3.005], [6.0, 4.064, 0.045], [0.65, 5.642, 5.593], [0.655, 7.866, 0.292], [4.345, 5.624, 4.052], [2.979, 7.051, 9.378], [9.654, 1.947, 2.871], [10.071, 0.501, 5.625], [4.589, 3.021, 2.503], [0.22, 8.399, 4.837], [8.119, 8.753, 5.332], [6.964, 3.342, 7.761], [6.654, 9.773, 10.327], [3.176, 4.49, 0.288]]}}, "structure_relaxed_by_dft": {"cubic_cell_side_angstrom": 10.601, "positions_angstrom": {"B": [[6.412, 7.031, 0.585], [5.452, 1.985, 5.688], [3.497, 1.152, 3.834], [4.102, 0.076, 5.369], [1.889, 9.692, 4.376], [1.824, 2.633, 9.574]], "Mg": [[8.688, 8.482, 1.708], [0.314, 4.93, 1.463], [3.098, 10.559, 9.428], [5.204, 8.095, 5.721]], "N": [[6.152, 9.999, 8.702], [4.701, 9.985, 6.394], [5.798, 3.495, 9.031], [6.022, 8.192, 10.396], [7.329, 4.921, 7.071], [7.339, 3.012, 0.608], [1.591, 8.347, 3.817], [9.625, 7.656, 10.564], [0.563, 5.743, 3.858], [1.955, 1.443, 10.523], [8.701, 3.072, 8.049], [9.858, 5.86, 8.22], [0.378, 7.292, 6.139], [1.927, 3.904, 1.301], [0.384, 1.498, 1.866], [3.234, 1.934, 2.686], [4.095, 1.313, 8.335], [9.862, 4.627, 5.718], [0.722, 10.016, 5.195], [8.284, 7.573, 6.615], [9.418, 3.69, 2.788], [9.935, 0.666, 9.595], [3.102, 10.447, 4.308], [2.925, 3.547, 9.432], [4.48, 1.489, 4.916], [6.276, 1.995, 6.759], [3.637, 8.623, 9.075], [4.617, 3.729, 0.978], [9.21, 5.061, 0.431], [3.437, 6.107, 0.045], [7.119, 7.339, 1.798], [0.461, 9.563, 0.423]], "O": [[4.069, 6.097, 5.61], [1.386, 7.413, 9.566], [6.235, 5.689, 0.136], [3.198, 6.262, 3.139], [4.505, 4.061, 3.787], [1.896, 4.837, 6.148], [9.872, 1.579, 4.431], [8.42, 6.045, 3.915], [5.921, 2.09, 2.708], [5.753, 6.405, 3.941], [6.232, 0.403, 0.746], [9.328, 8.459, 4.127], [8.739, 10.2, 5.863], [1.066, 6.913, 1.582], [6.701, 8.747, 4.72], [3.087, 6.28, 7.956], [0.657, 2.841, 8.885], [7.703, 6.697, 9.082], [4.118, 3.866, 7.051], [9.928, 8.846, 8.267], [5.738, 7.38, 7.594], [7.021, 4.714, 2.41], [8.258, 9.707, 0.062], [10.414, 1.288, 6.986], [8.357, 1.162, 2.274]], "Si": [[4.206, 2.984, 8.484], [9.092, 6.204, 9.812], [8.265, 4.164, 1.469], [5.321, 0.435, 7.603], [3.309, 5.235, 6.815], [0.443, 0.662, 0.324], [9.831, 7.434, 7.417], [1.697, 6.829, 3.096], [9.678, 9.45, 9.788], [9.974, 1.919, 8.418], [6.955, 1.634, 1.542], [7.203, 6.584, 7.543], [1.945, 2.261, 1.57], [9.57, 4.914, 4.043], [9.071, 4.597, 7.251], [5.279, 8.449, 8.866], [7.071, 6.223, 3.002], [6.006, 4.072, 0.045], [0.64, 5.656, 5.615], [0.655, 7.872, 0.299], [4.356, 5.627, 4.058], [2.982, 7.066, 9.397], [9.676, 1.948, 2.876], [10.087, 0.499, 5.636], [4.598, 3.027, 2.503], [0.219, 8.414, 4.844], [8.127, 8.756, 5.344], [6.966, 3.339, 7.779], [6.661, 9.789, 10.339], [3.181, 4.512, 0.289]]}}, "notes_on_the_results": {"known_limit": "Over the 6 cells of amorphous Si₇₄B₁₆Mg₁₀ oxynitride with 56% N, 5 of the 39 B atoms have only two neighbours. The learned potential's fast quench often leaves such atoms, so boron's coordination here, and the properties that depend on it, needn't be a real glass's."}, "run_times": ["melt and quench on the learned potential PET-MAD-S 1.6 (with VASP's single points, to correct its pressure), 6 runs (97 to 102 atoms): 4,651 to 8,403 s each on 4 vCPUs (AMD EPYC, Intel Xeon).", "r²SCAN+rVV10 relaxation in VASP, 6 runs (97 to 102 atoms): 195 to 1,135 s each on 16 vCPUs (AMD EPYC, Intel Xeon).", "r²SCAN response to a field in VASP, 4 runs (97 to 102 atoms): 527 to 962 s each on 16 vCPUs (AMD EPYC, Intel Xeon).", "r²SCAN+rVV10 force constants in VASP, 4 runs (97 to 102 atoms): 288 to 735 s each on 16 vCPUs (AMD EPYC, Intel Xeon).", "r²SCAN+rVV10 elastic constants in VASP, 6 runs (97 to 102 atoms): 587 to 1,111 s each on 16 vCPUs (AMD EPYC, Intel Xeon).", "HSE06 levels in VASP, 4 runs (97 to 102 atoms): 74 to 137 s each on 16 vCPUs (AMD EPYC, Intel Xeon).", "r²SCAN optical spectrum in VASP, 4 runs (97 to 102 atoms): 398 to 675 s each on 16 vCPUs (AMD EPYC, Intel Xeon)."]}